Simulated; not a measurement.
{"formula": "NaLi2CuS2", "space_group": "Ibam", "property": "spin–orbit splittings at the band edges", "method": {"name": "r²SCAN with spin–orbit coupling", "program": "dft", "known_error": "In our tests on 11 semiconductors with no atom heavier than tellurium, r²SCAN's split-off energies were typically 5% under the measured ones (in Carrier and Wei, arXiv:cond-mat/0403409), while its gaps are usually too narrow, and its spin splittings have had only one test against measurement (Sakano et al., arXiv:1205.3005)."}, "notes": ["The bands, and so the gap, were made self-consistent with spin–orbit coupling, with no atom moved.", "The crystal has an inversion, which with time reversal keeps every level twofold, so no band's spins are split.", "Coordinates of k are in the reciprocal axes of the conventional cell.", "The remaining notes are on the crystal's structure and ground state.", "r²SCAN puts Cu's and Ag's filled d levels too high, so such a compound's gap is typically 0.6 to 1.1 eV too narrow, and can close."], "values": {"r²SCAN_gap_without_the_coupling_eV": 2.57, "r²SCAN_gap_with_the_coupling_eV": 2.56, "valence_top_at": "zone-boundary point k = (0, 1, 0)", "conduction_bottom_at": "Γ", "valence_spin_splitting_meV": 0, "valence_spin_splitting_coefficient_α_eV_Å": 0, "conduction_spin_splitting_meV": 0, "conduction_spin_splitting_coefficient_α_eV_Å": 0}, "structure": {"cell": {"a": 5.77, "b": 11.682, "c": 6.372}, "sites": [["Na", "4a", 0, 0, 0.25], ["Li", "8g", 0, 0.2619, 0.25], ["Cu", "4d", 0.5, 0, 0], ["S", "8j", 0.2446, 0.3587, 0]], "relaxed_in": "r²SCAN", "starting_structure": "a calculated one, made by putting other elements into a structure from the Materials Project or the Crystallography Open Database and relaxing it with the learned potential PET-OMat"}, "ground_state": {"method": "r²SCAN", "program": "dft", "energy_above_hull_meV_per_atom": 44, "magnetic_order": "none"}, "notes_on_the_results": {"notes": ["Without the coupling, neither edge is a threefold level that lies clear of the other bands, so no split-off energy is given."]}, "run_times": {"this_property": ["r²SCAN+SOC single point with band energies (12 atoms, 48 k-points, with a search for the band edges over many further k-points): 11 s on 16 vCPUs (Intel Xeon)."]}}